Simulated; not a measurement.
{"formula": "Rb2CoPu3O12", "space_group": "P-1", "property": "relaxed structure and formation energy", "method": {"name": "r²SCAN+U (U = 2.3 eV on Co and 1 eV on Pu)", "program": "dft", "known_error": "On 18 oxides and halides of Np and Pu in our tests, each left out of the fit of its elements' energies, it missed measured formation enthalpies by 0.04 eV per atom on average, but, partly against estimated enthalpies, it put some halides 0.05 to 0.27 too low."}, "notes": ["A learned potential took the relaxation's first steps, and DFT finished it. No distortion of lower symmetry was looked for, except any that an order of spins or orbitals brings, so the crystal may be unstable against one.", "The values with spin–orbit coupling rest on a further run, with no atom moved and the spins started along c. All the others leave it out.", "The hull is built from a list of measured and predicted phases of these elements, in the same method. Most of those were relaxed by a learned potential and then loosely by DFT, which in a few left the potential's cell as it was.", "The energies of the metals with a U, and of O₂, F₂ and Cl₂, each have a shift that is fitted to measured formation enthalpies.", "The density takes Pu's mass number as 244.", "A label such as Pu1 counts that element's sites, in the structure's order.", "The formation energy is relative to bcc Rb, Co's fitted energy, Pu's fitted energy and O₂'s fitted energy.", "Our list of phases has no other structure of this formula, so none was compared.", "The moments on plutonium are the spins alone, without the orbital moment, which opposes the spin and is usually as large or larger. The real moments on plutonium, and their order, may be quite different, or they may vanish.", "Plutonium has no stable isotope, so this crystal is radioactive.", "The formation energy isn't corrected for spin–orbit coupling.", "In our tests on oxides, the gap in r²SCAN with a U missed measured ones by 0.5 eV on average, and was about as often too wide as too narrow.", "With spin–orbit coupling a gap in r²SCAN+U is usually too narrow, so it needn't be nearer the real one than the gap without.", "r²SCAN+U can choose the wrong magnetic order, or give one to a crystal that really has none.", "With a U, an order of the d orbitals can distort a crystal far more than it really does."], "caution": "Some of these results are doubtful; see the notes after them.", "structure": {"cell": {"a": 7.252, "b": 7.295, "c": 7.326, "alpha": 94.03, "beta": 115.14, "gamma": 119.62}, "sites": [["Rb", "2i", 0.2306, 0.8728, 0.6248], ["Co", "1a", 0, 0, 0], ["Pu", "1c", 0, 0.5, 0], ["Pu", "1e", 0.5, 0.5, 0], ["Pu", "1h", 0.5, 0.5, 0.5], ["O", "2i", 0.088, 0.4919, 0.8009], ["O", "2i", 0.1292, 0.8346, 0.0479], ["O", "2i", 0.2253, 0.1923, 0.3287], ["O", "2i", 0.2632, 0.1968, 0.9165], ["O", "2i", 0.3328, 0.5254, 0.6249], ["O", "2i", 0.3651, 0.6017, 0.2153]], "relaxed_in": "r²SCAN+U (U = 2.3 eV on Co and 1 eV on Pu)", "before_relaxation": {"source": "a calculated one from the Alexandria database", "space_group": "R-3m", "cell": {"a": 7.787, "c": 17.182}, "sites": [["Rb", "6c", 0, 0, 0.3704], ["Co", "3a", 0, 0, 0], ["Pu", "9d", 0.5, 0, 0.5], ["O", "18h", 0.1185, 0.8815, 0.9389], ["O", "18h", 0.1285, 0.8715, 0.1981]]}}, "values": {"formation_energy_eV_per_atom": -2.272, "energy_above_hull_meV_per_atom": 72, "band_gap_eV": 1.18, "gap_is_direct": false, "least_direct_gap_eV": 1.38, "density_g_per_cm3": 6.72, "volume_Å3_per_atom": 15.84, "magnetic_order": "ferromagnetic", "kind_of_order_is_decided_in_this_method": false, "net_moment_μB_per_formula_unit": 9.0, "band_gap_with_spin_orbit_eV": 1.05, "dimensions_of_bonding": 3, "is_polar": false, "nearest_neighbours_Å": {"Co–O": 1.83, "Pu–O": 1.83, "Rb–O": 2.92}, "neighbours": {"Rb": "10 O at 2.92 to 3.48 Å [2 more O at 3.83 to 3.93 Å]", "Co": "6 O (2 at 1.83, 2 at 2.09 and 2 at 2.12 Å, the nearest two 180° apart) [CoO₆ octahedron, uneven bonds, angles 83 to 97°]", "Pu1": "6 O (2 at 1.83, 2 at 2.07 and 2 at 2.10 Å, the nearest two 180° apart) [PuO₆ octahedron, uneven bonds, angles 83 to 97°]", "Pu2": "8 O (2 at 1.84 and 6 at 2.42 to 2.68 Å, the nearest two 180° apart)", "Pu3": "6 O (2 at 1.87, 2 at 1.91 and 2 at 2.25 Å) [PuO₆ octahedron, uneven bonds, angles 79 to 101°]", "O1 and O5": "2 Pu (1 at 1.83 to 1.87 and 1 at 2.55 to 2.68 Å) (106 to 111° apart) and 2 Rb at 2.96 to 3.11 Å", "O2": "1 Co at 1.83 Å, 1 Pu at 2.07 Å and 2 Rb at 3.45 and 3.48 Å", "O3": "1 Pu at 1.91 Å, 1 Co at 2.09 Å and 2 Rb at 3.27 and 3.30 Å", "O4": "1 Pu at 1.84 Å, 1 Co at 2.12 Å and 1 Rb at 2.92 Å", "O6": "3 Pu (1 at 2.10, 1 at 2.25 and 1 at 2.42 Å) and 1 Rb at 3.16 Å"}, "shortest_distances_of_other_pairs_Å": {"Pu–Pu": 3.63, "Co–Pu": 3.65}, "lowest_mixture_of_other_formulas": [{"formula": "Rb2Pu2O7", "space_group": "P-1", "share_of_atoms": 0.611, "formation_energy_eV_per_atom": -2.572, "structure_is_by_analogy": true}, {"formula": "PuO2", "space_group": "Fm-3m", "share_of_atoms": 0.167, "formation_energy_eV_per_atom": -3.613, "structure_is_from": "the Materials Project"}, {"formula": "Co3O4", "space_group": "Fd-3m", "share_of_atoms": 0.13, "formation_energy_eV_per_atom": -1.309, "structure_is_from": "the Materials Project"}, {"formula": "O2", "share_of_atoms": 0.093}], "energy_above_that_mixture_meV_per_atom": 72}, "notes_on_the_results": {"notes": ["The crystal's relaxation moved far from the starting structure.", "The crystal's relaxation began in space group R-3m with 18 atoms in the primitive cell, and didn't keep that symmetry.", "Through its 6 O, Co shares corners with 6 Pu. Through their 6 O, Pu1 and Pu3 each share edges with 2 Pu, and corners with 2 Co and 2 Pu (Pu–O–Pu 128°). Through its 8 O, Pu2 shares edges with 4 Pu, and corners with 2 Co. That count leaves out Rb.", "Occupations of the d and f shells' natural orbitals, out of 1 for each spin, with U = 2.3 eV on Co and 1 eV on Pu: Co, majority 1.00, 0.99 × 3, 0.96 and minority 0.99, 0.38, 0.26, 0.18, 0.15; Pu2, majority 0.99 × 2, 0.98, 0.63, 0.25 × 2, 0.10 and minority 0.42, 0.17, 0.15, 0.08, 0.02, 0.01 × 2; Pu1, majority 0.99, 0.64, 0.50, 0.41, 0.27, 0.24, 0.19 and minority 0.56, 0.29, 0.27, 0.22, 0.18, 0.16, 0.00; Pu3, majority 0.99, 0.61, 0.59, 0.29, 0.25, 0.24, 0.22 and minority 0.51, 0.44, 0.23, 0.21, 0.20, 0.17, 0.00. These 5f orbitals are found without spin–orbit coupling, which would mix them, so the real states are combinations of them.", "The electrons with a U may settle in several states, and this is the lowest that a search found in this cell. The orbitals with a U have less symmetry than the starting structure, and the atoms were free to follow.", "The band gap runs from the top of the valence bands at the zone-boundary point k = (0, 0.5, 0) in the majority spin to the bottom of the conduction bands at the zone-boundary point k = (−0.5, 0.5, 0.5) in the other. The least direct gap within one spin lies at the zone-boundary point k = (0, 0.5, 0). Here k is in the reciprocal axes of the conventional cell."]}, "run_times": {"relaxation_and_ground_state": ["The learned potential PET-OMat, first guess at the structure, which DFT may not use (18 atoms): 8 s on 4 vCPUs (Intel Xeon).", "r²SCAN+U single point, 18 runs (18 atoms): from 47 s (50 k-points, spin-polarised) to 8.3 min (3×3×3 k-mesh, spin-polarised, light settings) on 4 vCPUs, summing to 60 min.", "r²SCAN+U single point, 58 runs (spin-polarised): from 21 s (18 atoms, 36 k-points, light settings) to 15 min (36 atoms, 75 k-points) on 16 vCPUs, summing to 3.0 h.", "r²SCAN+U search for the lowest filling of the orbitals, 4 runs (18 atoms, spin-polarised, light settings): from 4.0 min (12 k-points) to 21 min (2×2×2 k-mesh) on 4 vCPUs (Intel Xeon), summing to 46 min.", "r²SCAN+U relaxation, 14 runs: from 94 s (18 atoms, 5×5×5 k-mesh, spin-polarised, 2 steps) to 26 min (18 atoms, 60 k-points, spin-polarised, 23 steps) on 16 vCPUs, summing to 1.8 h.", "r²SCAN+U relaxation (36 atoms, 32 k-points, spin-polarised, 19 steps): 83 min on 32 vCPUs (Intel Xeon).", "r²SCAN+U relaxation, with its SCF unconverged, 4 runs: from 2.9 min (36 atoms, 32 k-points, spin-polarised) to 19 min (18 atoms, 60 k-points, spin-polarised, 17 steps) on 16 vCPUs, summing to 36 min.", "r²SCAN+U relaxation, unconverged (18 atoms, 60 k-points, spin-polarised, 30 steps): 88 min on 16 vCPUs (Intel Xeon).", "r²SCAN+U single point with band energies, 4 runs (18 atoms, spin-polarised): from 49 s (3×3×3 k-mesh, bands at 17 k-points) to 2.6 min (144 k-points, bands at 155 k-points) on 16 vCPUs (Intel Xeon), summing to 6.6 min.", "r²SCAN+U+SOC single point with band energies, 2 runs (18 atoms, 3×3×3 k-mesh): 5.0 min (bands at 17 k-points) and 23 min (with a search for the band edges over many further k-points) on 16 vCPUs (Intel Xeon).", "Together these used 170 vCPU-hours."]}}